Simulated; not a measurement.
{"formula": "Cu2Ge", "space_group": "P-62m", "property": "vacancy", "of": {"defect": "Ge vacancy", "site": ["Ge", "2d", "1/3", "2/3", 0.5], "charge": 0}, "method": {"name": "r²SCAN supercell, relaxed in a fixed cell", "program": "dft", "known_error": "In 25 pure metals the vacancy's energy was 0.3 eV from the measured one on average and up to 1.1 eV off; no alloy or metallic compound was checked, and of magnetic compounds only two oxides, whose O vacancies were 0.3 and 0.9 eV too high."}, "notes": ["It is in a supercell of 81 atoms that repeats every 10.9 Å.", "An element's sites are numbered in the order in which the structure lists them."], "caution": "The crystal's structure or ground state is in some doubt; see the notes after the results.", "values": {"formation_energy_with_its_atom_put_in_its_element_eV": -0.7, "the_same_with_no_atom_moved_eV": 0.34, "element_as": "Ge (space group Fd-3m)", "change_of_net_moment_muB": 0.0}, "structure": {"cell": {"a": 7.015, "c": 2.775}, "sites": [["Cu", "3f", 0.3649, 0, 0], ["Cu", "3g", 0.6978, 0, 0.5], ["Ge", "1a", 0, 0, 0], ["Ge", "2d", "1/3", "2/3", 0.5]], "relaxed_in": "r²SCAN", "starting_structure": "a calculated one from the Alexandria database"}, "ground_state": {"method": "r²SCAN", "program": "dft", "energy_above_hull_meV_per_atom": 120, "magnetic_order": "none"}, "notes_on_the_results": {"notes": ["Of the sites that DFT relaxed, the cheapest is Ge2. Since its energy is below zero, the perfect crystal would give up some Ge to the element.", "Relaxing moves the nearest atoms: 9 Cu by between 0.83 Å inwards and 0.19 Å outwards; 2 Ge by 0.71 Å inwards. The distances that shorten by 0.4 Å or more, to under 3.6 Å, are 6 Cu–Ge from 3.70 to 2.63 Å and 3 Cu–Cu from 4.25 to 2.82 Å.", "One Ge lies 7.5 Å away, about as far as the supercell reaches, yet its bond to one Ge, which is 7.0 Å from the defect, goes from 2.77 to 2.95 Å. So the distortion may be that of the defect and its copies together, and a lone one's may differ. A learned potential (PET-OMat) gave DFT its first guesses. It also pushed the atoms around this vacancy to look for other minima, and the lowest that it reached in that way led DFT to the same energy as another starting structure. From the undistorted crystal, DFT reached the same energy. Also relaxed: Ge1 from a pushed guess, 0.27 eV higher (its largest move is Cu's 2.50 Å and its shortest new contact is Cu–Cu at 2.53 Å); Ge1 from its first guess, 0.84 eV higher (its largest move is Ge's 0.32 Å). That comparison is only on the relaxation's coarser k-points.", "The remaining notes are on the crystal's structure and ground state.", "Another structure of this formula, one from Alexandria in space group P4/nmm, lies 39 meV per atom below the crystal."]}, "run_times": {"this_property": ["The learned potential PET-OMat, relaxations of a supercell with a vacancy (80 atoms, 2 defect positions): 69 s on 16 vCPUs (AMD EPYC).", "r²SCAN relaxation in a fixed cell, 7 runs (3×3×3 k-mesh): from 56 s (81 atoms, 5 steps) to 2.1 min (80 atoms, 9 steps) on 16 vCPUs (AMD EPYC), summing to 10 min.", "r²SCAN single point, 16 runs: from 37 s (80 atoms, 3×3×3 k-mesh) to 5.5 min (80 atoms, 3×3×3 k-mesh, spin-polarised) on 16 vCPUs, summing to 36 min.", "r²SCAN single point (9 atoms, 243 k-points): 89 s on 4 vCPUs (Intel Xeon).", "Together these used 13 vCPU-hours.", "Its runs, timed or not, include those on the perfect crystal, but not any shared ones behind its element's energy."]}}